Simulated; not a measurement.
{"formula": "SbOF3", "space_group": "Imma", "property": "Bader charges", "method": {"name": "r²SCAN+rVV10, with Bader's analysis of the density", "program": "our DFT code", "known_error": "In our tests on over 100 crystals, our DFT code's and VASP's mean charges of an element differed by 0.01 e in the median, and by about 0.3 e at most, in perchlorates, where our DFT code's match a calculation with all the electrons."}, "notes": ["A Bader charge is not an oxidation state: in a salt it's usually smaller, and in an alloy it also counts how the atoms share the space.", "Our own script averages the atoms' charges, and gives any maximum of the density on a bond between two like atoms of a non-metal or metalloid to those atoms.", "The values leave out spin–orbit coupling.", "The remaining notes are on the crystal's structure and ground state.", "The gap of a halide in r²SCAN+rVV10 is typically 25 to 35% too narrow, by our tests."], "caution": "The crystal's structure or ground state is in some doubt; see the notes after the results.", "values": {"mean_charges_e": {"Sb": 3.21, "O": -1.12, "F": -0.69}, "mean_basin_volumes_Å3": {"Sb": 9.0, "O": 14.7, "F": 14.0}}, "structure": {"cell": {"a": 6.158, "b": 7.464, "c": 5.718}, "sites": [["Sb", "4c", 0.25, 0.25, 0.25], ["O", "4e", 0, 0.25, 0.0469], ["F", "4e", 0, 0.25, 0.4922], ["F", "8g", 0.25, -0.0022, 0.25]], "relaxed_in": "r²SCAN+rVV10", "starting_structure": "a calculated one from the Alexandria database"}, "ground_state": {"method": "r²SCAN+rVV10", "program": "our DFT code", "energy_above_hull_meV_per_atom": 95, "magnetic_order": "none"}, "notes_on_the_results": {"notes": ["The remaining notes are on the crystal's structure and ground state.", "Another structure of this formula, one built by analogy with a form of IOF₃, in space group P2_12_12_1, whose strongest bonds, judged by their lengths, form a three-dimensional network, lies 89 meV per atom below the crystal."]}, "run_times": {"this_property": ["Our DFT code, r²SCAN+rVV10 single point with Bader charges (10 atoms, 288 k-points): 24 s on 4 vCPUs (Intel Xeon)."]}}